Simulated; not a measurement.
{"formula": "MgPdPt2O6", "space_group": "Cmmm", "property": "Seebeck coefficient against doping and temperature", "of": {"carriers": "holes"}, "method": {"name": "Boltzmann equation at a constant relaxation time, on HSE06's bands with spin–orbit coupling, as our own script fitted them to its levels and r²SCAN's", "program": "The DFT code and BoltzTraP2 26.3.1", "known_error": "In our tests on 16 doped crystals with gaps under 1 eV in r²SCAN, it missed 66 measured coefficients by 20 μV/K in the median, and nine in ten by under 70."}, "notes": ["BoltzTraP2 interpolated the bands from 472 k-points that symmetry leaves distinct, and misses further points near the edges by about 1 meV.", "Each mass is that of one parabolic band with as many holes and the same conductivity or Seebeck coefficient.", "While one sign of carrier conducts, the coefficient depends on how the relaxation time changes with energy, and not on its length. The second set of values has scattering in proportion to the density of states, which in doped crystals missed measurements by more, nearly always falling short, and sometimes had the wrong sign.", "The highest power factor is sought among the dopings of 10¹⁷ to 10²¹ per cm³ that give the coefficient the carriers' own sign, and leave the Fermi level within 0.5 eV of the gap.", "Doping only moves the Fermi level in the static crystal's bands, which is crude at 10²¹ per cm³. Phonon drag and polarons are left out, and whether the crystal can be so doped or so heated isn't calculated."], "caution": "Some of these results are doubtful; see the notes after them.", "structure": {"cell": {"a": 7.079, "b": 9.92, "c": 3.17}, "sites": [["Mg", "2a", 0, 0, 0], ["Pd", "2b", 0.5, 0, 0], ["Pt", "4f", 0.25, 0.25, 0.5], ["O", "4j", 0, 0.1482, 0.5], ["O", "8p", 0.2125, 0.3723, 0]], "relaxed_in": "r²SCAN", "starting_structure": "a calculated one from the Open Quantum Materials Database"}, "values": {"net_doping_per_cm3": [1e+18, 1e+19, 1e+20, 1e+21], "seebeck_coefficient_microvolt_per_K": {"300 K": [644, 446, 254, 85], "600 K": [718, 519, 322, 126], "900 K": [746, 548, 349, 148]}, "seebeck_coefficient_with_scattering_by_density_of_states_microvolt_per_K": {"300 K": [578, 381, 200, 98], "600 K": [709, 511, 319, 153], "900 K": [764, 566, 369, 178]}, "seebeck_coefficient_by_axis_microvolt_per_K": {"a": {"300 K": [584, 386, 193, 13], "600 K": [642, 443, 245, 37], "900 K": [665, 467, 267, 55]}, "b": {"300 K": [609, 411, 217, 28], "600 K": [659, 460, 261, 48], "900 K": [677, 478, 278, 61]}, "c": {"300 K": [648, 450, 258, 87], "600 K": [721, 523, 325, 128], "900 K": [749, 551, 352, 150]}}, "conductivity_over_relaxation_time_1e18_per_ohm_m_s": {"300 K": [0.023, 0.23, 2.3, 21], "600 K": [0.021, 0.21, 2.1, 21], "900 K": [0.021, 0.21, 2.1, 20]}, "conductivity_over_relaxation_time_by_axis_1e18_per_ohm_m_s": {"a": {"300 K": [0.0023, 0.023, 0.21, 0.88], "600 K": [0.0013, 0.012, 0.12, 0.64], "900 K": [0.00084, 0.0083, 0.079, 0.48]}, "b": {"300 K": [0.0034, 0.034, 0.32, 1.8], "600 K": [0.0022, 0.022, 0.21, 1.3], "900 K": [0.0015, 0.015, 0.15, 0.98]}, "c": {"300 K": [0.063, 0.63, 6.3, 61], "600 K": [0.061, 0.61, 6.1, 60], "900 K": [0.06, 0.6, 6.0, 59]}}, "fermi_level_below_the_valence_band_top_eV": {"300 K": [-0.12, -0.06, 0.0, 0.11], "600 K": [-0.31, -0.19, -0.07, 0.1], "900 K": [-0.5, -0.33, -0.14, 0.08]}, "conductivity_mass_in_electron_masses": {"300 K": [1.2, 1.2, 1.2, 1.3], "600 K": [1.3, 1.3, 1.3, 1.4], "900 K": [1.4, 1.4, 1.4, 1.4]}, "seebeck_mass_in_electron_masses": {"300 K": [3.2, 3.2, 3.3, 3.0], "600 K": [2.8, 2.8, 2.8, 2.4], "900 K": [2.4, 2.4, 2.3, 2.0]}, "highest_power_factor_over_relaxation_time_1e10_W_per_m_K2_s": {"300 K": 20, "600 K": 36, "900 K": 46}, "doping_at_that_power_factor_per_cm3": {"300 K": 4e+20, "600 K": 6e+20, "900 K": 7e+20}, "seebeck_coefficient_at_that_power_factor_microvolt_per_K": {"300 K": 148, "600 K": 175, "900 K": 182}, "gap_of_these_bands_eV": 2.18}, "ground_state": {"method": "r²SCAN", "program": "dft", "energy_above_hull_meV_per_atom": 0, "magnetic_order": "none"}, "notes_on_the_results": {"notes": ["The bands are r²SCAN's, corrected by a fit to HSE06's own levels at 58 k-points. Near the edges the fit misses a point that is left out of it by about 7 meV, on average.", "The bands have a gap of 2.18 eV, against a gap of 0.99 eV in r²SCAN with spin–orbit coupling.", "Within 0.3 eV of their top, the valence bands have maxima at the zone-boundary point k = (0, 1, 0.5) (one valley). Here k is in the reciprocal axes of the conventional cell. Valleys with a barrier of under 15 meV between them count as one.", "The values without an axis are for grains of all orientations side by side. It can conduct under 5% as well along a and along b as it does at best, so the coefficient there is of little use.", "The remaining notes are on the crystal's structure and ground state.", "In our tests on compounds of Rh, Ir, Pd, Pt or Au with oxygen or a halogen, so narrow a gap in r²SCAN was typically 45 to 65% narrower than HSE06's, which may itself be too wide."]}, "run_times": {"this_property": ["r²SCAN+SOC single point with band energies, 8 runs (10 atoms, 150 k-points): from 7 s (bands at 4 k-points) to 21 s (bands at 127 k-points) on 16 vCPUs (AMD EPYC), summing to 1.9 min.", "Gaussian-process model of a hybrid's correction to the bands, 4 runs: 1 to 2 s each on 4 vCPUs (AMD EPYC), summing to 6 s.", "HSE06+SOC single point with band energies, 3 runs (10 atoms, 54 k-points, light settings): from 36 s (bands at 12 k-points) to 60 s (bands at 18 k-points) on 16 vCPUs (AMD EPYC), summing to 2.5 min.", "BoltzTraP2, band interpolation and Boltzmann transport (10 atoms, 5 bands, 472 irreducible k-points): 6 s on 4 vCPUs (AMD EPYC).", "BoltzTraP2, band interpolation and search for valleys (10 atoms, 5 bands, 472 irreducible k-points): 4 s on 4 vCPUs (AMD EPYC).", "Together these used 71 vCPU-minutes."]}}